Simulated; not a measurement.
{"formula": "Ca3AsN", "space_group": "Pnma", "property": "phonon spectrum", "method": {"name": "harmonic phonons by finite displacements in r²SCAN", "program": "The DFT code for the forces and phonopy 4.13 for the interpolation, with our own scripts for the force constants and sums", "known_error": "In our tests of r²SCAN on insulators without moments, the highest optical frequency at Γ, without any longitudinal shift, was typically 1.3% from the measured one (91 crystals) and the entropy at 298 K 1.2% (62), with nine in ten within about 6 and 4%, but one soft polar mode was 30% too low."}, "notes": ["The force constants are from frozen waves at 8 distinct wavevectors, on a superlattice that is at least 13 Å across.", "The LO–TO splitting is from Born charges and ε∞ found by perturbation theory with r²SCAN.", "The sums over the modes are given whether or not the crystal survives to each temperature, and leave out anharmonicity and thermal expansion.", "An instability between the calculated wavevectors could be missed, as could a weak one to a uniform strain.", "The Debye temperature is that of a Debye spectrum with the same mean frequency, and can lie far from the usual one, which rests on the sound waves.", "The dispersion's lines are in the reciprocal axes of the conventional cell, and run from Γ up to the wave that doubles the primitive cell. A point with * is interpolated, which is least sure for the lowest branches, and can make a real mode imaginary. At ζ = 0 the longitudinal modes have their shift for that direction.", "Wavevectors q are in the reciprocal axes of the conventional cell.", "The remaining notes are on the crystal's structure and ground state.", "The gap in r²SCAN is typically 20 to 30% too narrow, by our tests."], "values": {"has_imaginary_modes": false, "highest_frequency_cm-1": 502, "optical_frequencies_at_gamma_cm-1": [41, 47, 60, 64, 82, 89, 92, 93, 97, 102, 107, 116, 123, 128, 128, 130, 131, 133, 136, 143, 144, 145, 153, 157, 158, 159, 166, 170, 201, 209, 210, 210, 212, 217, 217, 217, 246, 251, 259, 261, 263, 264, 286, 338, 349, 350, 353, 359, 362, 363, 365, 437, 439, 451, 453, 458, 501], "frequencies_at_zone_boundary_cm-1": {"q = (1/2, 0, 1/2)": [37, 37, 64, 64, 89, 89, 93, 93, 96, 96, 104, 104, 118, 118, 122, 122, 125, 125, 141, 141, 148, 148, 151, 151, 163, 163, 166, 166, 169, 169, 172, 172, 200, 200, 211, 211, 215, 215, 248, 248, 250, 250, 258, 258, 284, 284, 342, 342, 358, 358, 359, 359, 366, 366, 437, 437, 444, 444, 497, 497], "q = (0, 1/2, 0)": [56, 56, 62, 62, 66, 66, 79, 79, 80, 80, 95, 95, 104, 104, 110, 110, 111, 111, 131, 131, 132, 132, 144, 144, 146, 146, 162, 162, 187, 187, 196, 196, 201, 201, 209, 209, 219, 219, 238, 238, 253, 253, 258, 258, 275, 275, 338, 338, 355, 355, 355, 355, 426, 426, 444, 444, 444, 444, 489, 489], "q = (0, 1/2, 1/2)": [57, 57, 68, 68, 76, 76, 87, 87, 88, 88, 98, 98, 101, 101, 108, 108, 122, 122, 123, 123, 138, 138, 151, 151, 169, 169, 173, 173, 184, 184, 185, 185, 205, 205, 207, 207, 230, 230, 235, 235, 237, 237, 240, 240, 310, 310, 311, 311, 400, 400, 402, 402, 405, 405, 406, 406, 447, 447, 448, 448], "q = (0, 0, 1/2)": [63, 63, 72, 72, 77, 77, 86, 86, 91, 91, 92, 92, 106, 106, 110, 110, 121, 121, 126, 126, 140, 140, 145, 145, 148, 148, 167, 167, 178, 178, 194, 194, 209, 209, 222, 222, 228, 228, 229, 229, 239, 239, 249, 249, 296, 296, 322, 322, 363, 363, 396, 396, 407, 407, 418, 418, 454, 454, 463, 463], "q = (1/2, 1/2, 0)": [68, 68, 68, 68, 80, 80, 80, 80, 92, 92, 92, 92, 110, 110, 110, 110, 128, 128, 128, 128, 139, 139, 139, 139, 177, 177, 177, 177, 182, 182, 182, 182, 203, 203, 203, 203, 234, 234, 234, 234, 239, 239, 239, 239, 309, 309, 309, 309, 402, 402, 402, 402, 405, 405, 405, 405, 448, 448, 448, 448], "q = (1/2, 1/2, 1/2)": [68, 68, 68, 68, 80, 80, 80, 80, 110, 110, 110, 110, 119, 119, 119, 119, 133, 133, 133, 133, 135, 135, 135, 135, 162, 162, 162, 162, 171, 171, 171, 171, 227, 227, 227, 227, 232, 232, 232, 232, 237, 237, 237, 237, 314, 314, 314, 314, 359, 359, 359, 359, 412, 412, 412, 412, 464, 464, 464, 464], "q = (1/2, 0, 0)": [68, 68, 76, 76, 76, 76, 84, 84, 90, 90, 98, 98, 108, 108, 118, 118, 123, 123, 130, 130, 130, 130, 141, 141, 156, 156, 162, 162, 175, 175, 198, 198, 209, 209, 222, 222, 224, 224, 230, 230, 242, 242, 248, 248, 294, 294, 321, 321, 362, 362, 397, 397, 408, 408, 417, 417, 455, 455, 461, 461]}, "dispersion_cm-1": {"(ζ, 0, 0)": {"ζ = 0": [0, 0, 0, 41, 47, 60, 64, 82, 89, 93, 97, 102, 102, 107, 123, 128, 128, 130, 131, 133, 135, 136, 143, 145, 151, 153, 157, 159, 164, 166, 170, 201, 209, 210, 210, 212, 217, 217, 217, 246, 251, 261, 262, 263, 264, 286, 338, 349, 353, 359, 362, 363, 365, 433, 437, 451, 453, 458, 467, 502], "ζ = 1/4*": [41, 47, 54, 54, 68, 69, 78, 82, 90, 95, 102, 103, 108, 115, 119, 119, 121, 126, 126, 131, 134, 140, 140, 141, 145, 149, 158, 159, 165, 173, 184, 206, 211, 214, 214, 216, 218, 221, 230, 236, 246, 246, 259, 259, 270, 295, 323, 350, 357, 364, 364, 374, 383, 424, 440, 441, 445, 454, 464, 484], "ζ = 1/2": [68, 68, 76, 76, 76, 76, 84, 84, 90, 90, 98, 98, 108, 108, 118, 118, 123, 123, 130, 130, 130, 130, 141, 141, 156, 156, 162, 162, 175, 175, 198, 198, 209, 209, 222, 222, 224, 224, 230, 230, 242, 242, 248, 248, 294, 294, 321, 321, 362, 362, 397, 397, 408, 408, 417, 417, 455, 455, 461, 461]}, "(0, ζ, 0)": {"ζ = 0": [0, 0, 0, 41, 47, 60, 64, 82, 89, 92, 93, 101, 102, 107, 116, 123, 128, 128, 131, 133, 136, 143, 143, 145, 153, 157, 158, 159, 166, 166, 170, 201, 209, 210, 210, 212, 217, 217, 217, 246, 251, 259, 261, 264, 266, 286, 338, 349, 350, 359, 360, 363, 365, 437, 439, 446, 451, 458, 473, 501], "ζ = 1/4*": [34, 34, 50, 53, 57, 61, 67, 80, 89, 90, 92, 92, 103, 108, 111, 118, 121, 124, 129, 132, 136, 137, 140, 141, 149, 154, 159, 162, 173, 178, 183, 198, 208, 209, 210, 213, 213, 220, 223, 249, 254, 254, 257, 263, 269, 282, 331, 350, 351, 356, 358, 358, 390, 439, 441, 446, 449, 451, 478, 498], "ζ = 1/2": [56, 56, 62, 62, 66, 66, 79, 79, 80, 80, 95, 95, 104, 104, 110, 110, 111, 111, 131, 131, 132, 132, 144, 144, 146, 146, 162, 162, 187, 187, 196, 196, 201, 201, 209, 209, 219, 219, 238, 238, 253, 253, 258, 258, 275, 275, 338, 338, 355, 355, 355, 355, 426, 426, 444, 444, 444, 444, 489, 489]}, "(0, 0, ζ)": {"ζ = 0": [0, 0, 0, 41, 47, 60, 64, 82, 92, 93, 97, 98, 102, 107, 116, 123, 128, 130, 131, 133, 136, 138, 143, 145, 153, 157, 158, 159, 162, 166, 173, 201, 209, 210, 210, 212, 217, 217, 217, 246, 251, 259, 261, 263, 268, 286, 338, 350, 353, 359, 362, 363, 365, 431, 439, 451, 453, 453, 472, 501], "ζ = 1/4*": [43, 47, 51, 56, 66, 68, 74, 88, 89, 92, 96, 100, 108, 114, 116, 117, 119, 122, 124, 125, 131, 136, 136, 153, 156, 157, 158, 160, 163, 173, 182, 205, 206, 214, 215, 217, 220, 223, 229, 240, 241, 246, 254, 259, 275, 296, 324, 350, 358, 364, 365, 374, 382, 422, 439, 443, 447, 449, 469, 484], "ζ = 1/2": [63, 63, 72, 72, 77, 77, 86, 86, 91, 91, 92, 92, 106, 106, 110, 110, 121, 121, 126, 126, 140, 140, 145, 145, 148, 148, 167, 167, 178, 178, 194, 194, 209, 209, 222, 222, 228, 228, 229, 229, 239, 239, 249, 249, 296, 296, 322, 322, 363, 363, 396, 396, 407, 407, 418, 418, 454, 454, 463, 463]}}, "density_of_states": {"bin_width_cm-1": 40, "percent_of_modes": [0, 9, 18, 16, 10, 14, 6, 4, 3, 7, 5, 7, 1]}, "mean_frequency_cm-1": 214, "mean_frequency_by_element_cm-1": {"Ca": 185, "As": 114, "N": 400}, "debye_temperature_of_the_mean_frequency_K": 410, "widest_gap_cm-1": 0, "zero_point_energy_meV_per_atom": 39.7, "vibrational_free_energy_meV_per_atom": {"50 K": 39, "100 K": 36, "200 K": 20, "298 K": -6, "600 K": -128, "1000 K": -348}, "vibrational_entropy_J_per_K_mol_atoms": {"50 K": 2.9, "100 K": 9.6, "200 K": 21.3, "298 K": 29.8, "600 K": 46.2, "1000 K": 58.8}, "isochoric_heat_capacity_J_per_K_mol_atoms": {"50 K": 6.1, "100 K": 13.4, "200 K": 20.0, "298 K": 22.4, "600 K": 24.2, "1000 K": 24.7}, "isochoric_specific_heat_at_298_K_J_per_g_K": 0.535, "mean_on_site_force_constant_N_per_m": {"Ca": 96, "As": 65, "N": 136}, "rms_displacement_along_one_axis_at_298_K_Å": {"Ca": 0.108, "As": 0.102, "N": 0.079}, "rms_displacement_along_one_axis_at_0_K_Å": {"Ca": 0.054, "As": 0.047, "N": 0.057}, "rms_displacement_by_axis_at_298_K_Å": {"Ca": {"a": 0.109, "b": 0.109, "c": 0.107}, "As": {"a": 0.105, "b": 0.098, "c": 0.104}, "N": {"a": 0.079, "b": 0.078, "c": 0.08}}}, "structure": {"cell": {"a": 6.699, "b": 9.502, "c": 6.701}, "sites": [["Ca", "4c", 0.0062, 0.25, 0.0396], ["Ca", "8d", 0.2186, 0.0204, 0.7186], ["As", "4c", 0.4834, 0.25, -0.0019], ["N", "4a", 0, 0, 0]], "relaxed_in": "r²SCAN", "starting_structure": "a measured one from the Crystallography Open Database"}, "ground_state": {"method": "r²SCAN", "program": "dft", "energy_above_hull_meV_per_atom": 0, "magnetic_order": "none"}, "notes_on_the_results": {"notes": ["The optical frequencies at Γ are without the shift of the longitudinal modes, which takes none above the highest.", "The zone's boundary is listed only where a wave doubles the cell. The softest mode there has 90% of its kinetic energy on Ca. Ca moves furthest.", "The spectrum has no gap wider than 6 cm⁻¹."]}, "run_times": {"this_property": ["r²SCAN single point (20 atoms, 64 k-points): 27 s on 4 vCPUs (AMD EPYC).", "r²SCAN single point, 80 runs: from 17 s (20 atoms, 64 k-points) to 61 s (40 atoms, 32 k-points) on 16 vCPUs (AMD EPYC), summing to 51 min.", "r²SCAN DFPT permittivity and Born charges with their ground state (20 atoms, 72 k-points, further k-points of its own for the field's response): 90 s on 16 vCPUs (AMD EPYC).", "phonopy, phonon spectrum and thermal properties from given force constants (20 atoms): 6 s on 4 vCPUs (Intel Xeon).", "phonopy, phonon density of states from given force constants (20 atoms): 2 s on 4 vCPUs (Intel Xeon).", "phonopy, phonon dispersion from given force constants (20 atoms): 2 s on 4 vCPUs (Intel Xeon).", "Together these used 14 vCPU-hours."]}}